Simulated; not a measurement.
{"formula": "Ba5Ta4O15", "space_group": "P-3m1", "property": "the electronic and static permittivities, Born charges and optical vibrations at Γ", "method": {"name": "the dielectric response, starting from the crystal as relaxed in HSE06", "program": "our DFT code", "run_in": "HSE06", "by_quantity": ["birefringence: HSE06, of the electrons alone, at long wavelengths; in size", "refractive index: HSE06, of the electrons alone, at long wavelengths"], "in_general": "Perturbation theory gives the electronic permittivity and, except in most magnets, the Born charges. Where it can't take the ground state's functional, another stands in. Harmonic vibrations give the ions' part. Against measurements, r²SCAN's electronic permittivity was typically 5% off (HSE06's 2%), at worst 31% high or 66% low, and the top frequency 3%. Across 120 crystals, r²SCAN's static permittivity was typically 4% off below 20, and 21% above. Our DFT code gives the electrons' response and force constants. A repeat uses VASP. Our own scripts take slopes where runs give only forces or Berry phases, impose symmetry and sum rules, find the modes, and apply Gonze and Lee's formulas.", "caveats": ["Our DFT code calculated the response to a field and the vibrations at Γ by perturbation theory in HSE06, for the relaxed crystal. The force constants come from a coarser k-mesh than usual, and are corrected by the change that r²SCAN shows between the two. The field's k-mesh was a little too coarse. So the response is corrected by two thirds of the change that r²SCAN shows from that mesh to a converged one, since HSE06's electronic permittivity changed by about that share in our tests.", "Those differ slightly, which adds to the error of any difference between the runs, and can by itself fail a check."]}, "structure": {"cell": {"a": 5.79, "c": 11.862}, "sites": [["Ba", "1a", 0, 0, 0], ["Ba", "2d", "1/3", "2/3", 0.2116], ["Ba", "2d", "1/3", "2/3", 0.5663], ["Ta", "2c", 0, 0, 0.3125], ["Ta", "2d", "1/3", "2/3", 0.8966], ["O", "3e", 0.5, 0, 0], ["O", "6i", 0.163, 0.837, 0.3848], ["O", "6i", 0.169, 0.831, 0.8102]], "relaxed_in": "HSE06", "starting_structure": "a measured one from the Crystallography Open Database"}, "values": {"electronic_permittivity": 4.17, "static_permittivity": 43.0, "refractive_index": 2.042, "birefringence": 0.103, "lowest_optical_vibration_at_Γ_in_cm⁻¹": 62, "highest_vibration_at_Γ_without_the_longitudinal_shift_in_cm⁻¹": 878, "highest_vibration_at_Γ_with_the_longitudinal_shift_in_cm⁻¹": 882}, "notes_on_the_results": {"notes": ["Our DFT code calculated the response to a field and the vibrations at Γ by perturbation theory in HSE06, for the relaxed crystal. The force constants come from a coarser k-mesh than usual, and are corrected by the change that r²SCAN shows between the two. The field's k-mesh was a little too coarse. So the response is corrected by two thirds of the change that r²SCAN shows from that mesh to a converged one, since HSE06's electronic permittivity changed by about that share in our tests. Uncorrected, its mean is 4.14.", "Electronic permittivity ε∞, with the ions held: 4.31 in the plane of a and b and 3.89 along c, with a mean of 4.17. Well below the gap and above the vibrations, the mean gives a refractive index of 2.042, and the birefringence is 0.103, with the lower index for a field along c.", "Born charges in e, as means over directions, with their range over an element's sites: Ba +2.65 to +3.06, Ta +5.77 to +6.94, O −2.90 to −2.41.", "Static permittivity, with the ions free and the cell held: 54.7 in the plane of a and b and 19.8 along c, with a mean of 43.0. Of the 38.9 that the ions add to the mean, 10.6 comes from the vibration at 129 cm⁻¹ (kinetic energy 54% Ba and 37% O), 10.3 from that at 182 cm⁻¹ (48% O and 48% Ta) and 9.82 from that at 62 cm⁻¹ (77% Ba and 14% Ta). The polar vibrations' mean frequency, weighted by what each adds and taken over inverse squares, is 100 cm⁻¹.", "Optical vibrations at Γ, without the longitudinal shift, run from 62 to 878 cm⁻¹, and number 69. The lowest one's kinetic energy is 77% Ba and 14% Ta, and the highest one's 98% O. With the field that a long polar wave brings, the highest frequency in any direction is 882 cm⁻¹."]}, "run_times": {"this_calculation": ["Our DFT code, HSE06 DFPT Γ-point phonons with their ground state (24 atoms, 18 k-points): 5.5 min on 32 vCPUs (AMD EPYC).", "Our DFT code, r²SCAN DFPT Γ-point phonons with their ground state, 2 runs (24 atoms): 20 s (18 k-points) and 46 s (36 k-points) on 16 vCPUs (AMD EPYC).", "Our DFT code, HSE06 single point (24 atoms, 9 k-points): 9 s on 16 vCPUs (AMD EPYC).", "Our DFT code, HSE06 DFPT permittivity and Born charges with their ground state (24 atoms, 9 k-points): 4.4 min on 16 vCPUs (AMD EPYC).", "Our DFT code, r²SCAN DFPT permittivity and Born charges with their ground state (24 atoms, 9 k-points): 50 s on 4 vCPUs (AMD EPYC).", "Our DFT code, r²SCAN DFPT permittivity and Born charges with their ground state (24 atoms, 36 k-points, further k-points of its own for the field's response): 11 s on 16 vCPUs (AMD EPYC).", "Together these used 4.6 vCPU-hours."]}}